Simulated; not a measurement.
{"formula": "CaSn2S4", "space_group": "Pnma", "property": "band gap under pressure", "method": {"name": "r²SCAN+rVV10, from cells of slightly less and more volume with the shape and atoms relaxed, at 0 K", "program": "dft", "known_error": "In our tests of r²SCAN on nine mostly stiff crystals without moments, the gap's dE/d ln V was on average 1.0 eV from the measured one and its dE/dP 7 meV per GPa, though a soft crystal's error per GPa can be many times that."}, "notes": ["The slopes leave out spin–orbit coupling, which can change them.", "The remaining notes are on the crystal's structure and ground state.", "The gap in r²SCAN+rVV10 is typically 20 to 30% too narrow, by our tests."], "caution": "Some of these results are doubtful; see the notes after them.", "structure": {"cell": {"a": 13.993, "b": 8.152, "c": 6.644}, "sites": [["Ca", "4c", 0.2277, 0.25, 0.488], ["Sn", "4a", 0, 0, 0], ["Sn", "4c", 0.4026, 0.25, 0.9151], ["S", "4c", 0.0626, 0.25, 0.7213], ["S", "4c", 0.4027, 0.25, 0.2725], ["S", "8d", 0.1734, 0.5225, 0.247]], "relaxed_in": "r²SCAN+rVV10", "starting_structure": "a calculated one from the Open Quantum Materials Database"}, "values": {"gap_slope_with_pressure_meV_per_GPa": null, "gap_slope_with_log_volume_eV": null, "least_direct_gap_slope_with_log_volume_eV": 2.83, "hydrostatic_bulk_modulus_GPa": 41.7}, "ground_state": {"method": "r²SCAN+rVV10", "program": "dft", "energy_above_hull_meV_per_atom": 79, "band_gap_eV": 1.46, "band_gap_with_spin_orbit_eV": 1.45, "magnetic_order": "none"}, "notes_on_the_results": {"notes": ["With 2% less and more volume (steps of 0.02 in ln V), and the shape and atoms relaxed, the pressure changes by +0.87 and −0.80 GPa, which is a bulk modulus of 41.7 GPa. Each 1% of volume changes a by 0.45%, b by 0.40% and c by 0.15%.", "The r²SCAN+rVV10 gap changes by −79 meV when squeezed and by +69 meV when stretched. Those make no single slope, as the top of the valence bands moves to another k-point when stretched. The squeezed side alone gives a dE/d ln V of 3.94 eV and the stretched side 3.47, and neither counts as a result.", "The least direct gap changes by −60 meV when squeezed and by +54 meV when stretched, so its dE/d ln V is 2.83 eV and its dE/dP is −67.9 meV per GPa."]}, "run_times": {"this_property": ["r²SCAN+rVV10 relaxation in a fixed cell, 6 runs (28 atoms, 48 k-points): from 17 s (3 steps) to 51 s (5 steps) on 16 vCPUs, summing to 3.7 min.", "r²SCAN+rVV10 single point with band energies, 3 runs (28 atoms, 18 k-points, bands at 37 k-points): 19 to 30 s each on 16 vCPUs (Intel Xeon), summing to 68 s.", "Together these used 78 vCPU-minutes."]}}